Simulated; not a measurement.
{"formula": "RbLi2CuSe2", "space_group": "I4/mmm", "property": "electric field gradients and quadrupole couplings", "method": {"name": "r²SCAN+rVV10", "program": "dft", "known_error": "In our tests on 74 crystals, 83 quadrupole couplings of various elements lay typically 10% from the measured ones, and within 25% four times in five, though small ones can be far off."}, "notes": ["The gradients are for atoms at rest. Vzz is the tensor's principal value of largest size. A coupling is the size of eQVzz/h, for the isotope's tabulated quadrupole moment Q (Stone, IAEA, INDC(NDS)-0833, 2021).", "The remaining notes are on the crystal's structure and ground state.", "r²SCAN+rVV10 puts Cu's and Ag's filled d levels too high, so such a compound's gap is typically 0.6 to 1.1 eV too narrow, and can close."], "structure": {"cell": {"a": 4.604, "c": 13.695}, "sites": [["Rb", "2a", 0, 0, 0], ["Li", "4d", 0, 0.5, 0.25], ["Cu", "2b", 0, 0, 0.5], ["Se", "4e", 0, 0, 0.3383]], "relaxed_in": "r²SCAN+rVV10", "starting_structure": "a calculated one, made by putting other elements into a structure from the Materials Project or the Crystallography Open Database and relaxing it with the learned potential PET-OMat"}, "values": {"sites": {"Rb": {"Vzz_1e21_V_per_m2": 1.0, "asymmetry": 0.0, "isotope": "87Rb", "quadrupole_coupling_size_MHz": 3.24, "highest_NQR_line_MHz": 1.62}, "Li": {"Vzz_1e21_V_per_m2": 0.046, "asymmetry": 0.0, "isotope": "7Li", "quadrupole_coupling_size_MHz": 0.045, "highest_NQR_line_MHz": 0.022}, "Cu": {"Vzz_1e21_V_per_m2": -11.9, "asymmetry": 0.0, "Vzz_axis": "along c (towards a neighbouring Se)", "isotope": "63Cu", "quadrupole_coupling_size_MHz": 63.4, "highest_NQR_line_MHz": 31.7}, "Se": {"Vzz_1e21_V_per_m2": 9.16, "asymmetry": 0.0}}}, "ground_state": {"method": "r²SCAN+rVV10", "program": "dft", "energy_above_hull_meV_per_atom": 62, "magnetic_order": "none"}, "notes_on_the_results": {"notes": ["By Löwdin's projections, Cu's d orbitals hold 9.82 electrons, and dxy + dx²−y² − (dxz + dyz)/2 − dz² is +0.16, with z along the axis of Vzz. These counts move charge from anions to cations, so they compare only between sites with like neighbours, and to about 0.03 electron. A positive imbalance makes Vzz more positive, but uneven p orbitals, which aren't counted, often outweigh it.", "The remaining notes are on the crystal's structure and ground state.", "The crystal's relaxation began in space group I4mm with 6 atoms in the primitive cell, and ended within 0.03 Å of the higher symmetry of space group I4/mmm."]}, "run_times": {"this_property": ["r²SCAN+rVV10 single point with electric field gradients (6 atoms, 256 k-points): 20 s on 4 vCPUs (Intel Xeon).", "r²SCAN+rVV10 single point (6 atoms, 256 k-points): 23 s on 4 vCPUs (Intel Xeon).", "Together these used 2.9 vCPU-minutes."]}}